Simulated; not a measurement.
{"material": "amorphous HfSiO₄ on Si₃Ge", "family": "amorphous insulators on silicon, germanium and other cubic channels", "design": {"channel": "Si3Ge", "host": "Si", "guest": "Hf", "share": 0.5, "nitrogen": 0}, "what": "one periodic stack of amorphous HfSiO₄ and Si₃Ge(001), with two interfaces", "formula": "Hf20Ge24O96Si84", "method": "A stack is periodic, with two abrupt interfaces on Si₃Ge(001), and has no native oxide, interlayer, hydrogen or fixed charge. The insulator has just enough extra anions to take the electrons of the faces' cut bonds. The channel is an unstrained, ordered cell of eight atoms, and not a random alloy. The insulator was melted and quenched between the faces by the learned potential PET-MAD, with every mass set to 25 u, under restraints that keep the channel whole, its back bonds free of anions, the anions apart and the film unpolarised. Then r²SCAN relaxed it for up to about eight steps at one k-point, with the channel's inner planes held, and lined up the two sides by the potentials at their atoms. The insulator's edges are medians over 6 cells of the glass alone, which PET-MAD quenched and r²SCAN relaxed. They are from PBE0 with 1/ε∞ of exact exchange, in one snapshot of PET-MAD's zero-point and 300 K vibrations. The channel's edges are HSE06's at r²SCAN's lattice, with the valence edge raised as spin–orbit coupling raises r²SCAN's. The code is our DFT code, but for the channel's lattice and spin–orbit shift and the glass's ε∞, which are VASP's.", "check_against_measurements": {"summary": "This method failed its check, against internal photoemission from one group on 12 channels and photoemission from seven groups on silicon. Between channels, a change in the insulator's conduction edge over the channel's valence edge was 0.68 eV off (root mean square), where 0.5 was allowed and predicting no change gives 0.70. A change of insulator was 0.69 eV off for electrons, against 0.64, and 0.87 for holes, against 0.92. Without silica, both were about twice as far off as predicting no change. Against internal photoemission, the conduction edges of insulators other than silica lay 0.5 eV too low on silicon, on average, and 0.5 eV too high on germanium. Barriers for holes were 0.7 eV too high on average, and Al₂O₃'s and HfO₂'s on silicon 0.9 to 2.3 eV too high. Nine of the alloy channels weren't compared, SiGe among them. The channel's gap, which the barrier for electrons subtracts, is unchecked, as are the density, the permittivity and the bonds.", "properties": {}}, "caveats": ["The potential feels no long-range field, and it sets where the ions near the interface end up, and so the interface's dipole. Melting eight pairs again in r²SCAN moved their mean barriers by up to 0.7 eV, and the standard errors leave that out.", "A stack has a gap if r²SCAN gives it over 0.3 eV at its one k-point. The others are averaged in, and the mean is unsound if they are the majority.", "By our own rule, a cell is partly crystallised if its cations' strongest Bragg peak is over half a perfect crystal's. Glassy ones have 0.15 to 0.4 of it, and some lie between.", "The hybrid's gaps of these glasses can miss those of real films by about 2 eV either way. Silica's is 9.9 eV against a measured 8.9 (Afanas'ev and Stesmans, 2000)."], "against_photoemission": "This very pair wasn't compared. In the check's Si₀.₆Hf₀.₄O₂ on Si, the insulator's conduction edge over the channel's valence edge is 0.28 eV above one group's measured value, and the barrier for holes is 1.22 eV above one group's measured value. This design may miss by another amount.", "this_stack": {"electron_barrier_ev": 1.948, "hole_barrier_ev": 4.697, "r2scan_gap_at_one_k_point_ev": 0.976}, "mean_of_all_stacks": {"electron_barrier_ev": 2.419, "hole_barrier_ev": 4.226, "percent_with_a_gap": 80.0}, "partly_crystallised": false, "strongest_bragg_peak_of_the_cations": 0.257, "mean_atom_of_the_channel_faces": {"bonds_to_insulator_anions": 2.062, "bonds_to_insulator_cations": 0.0, "bonds_along_the_face": 0.0, "share_with_under_four_bonds": 0.0}, "largest_force_left_ev_angstrom": 0.063, "quench_ps": 13.8, "structure_from_learned_potential": {"lattice_angstrom": [[10.99, 0.0, 0.0], [0.0, 10.99, 0.0], [0.0, 0.0, 33.183]], "sites_fractional": [["Si", 0.9764, 0.9804, 0.4174], ["Si", 0.2798, 0.2852, 0.4178], ["Si", 0.9769, 0.4815, 0.4171], ["Si", 0.2539, 0.7546, 0.42], ["Si", 0.5047, 0.0265, 0.4175], ["Si", 0.7324, 0.2096, 0.4128], ["Si", 0.4902, 0.4808, 0.4142], ["Si", 0.7881, 0.7638, 0.4146], ["Ge", 0.1239, 0.3747, 0.3765], ["Si", 0.3716, 0.1342, 0.3745], ["Ge", 0.1268, 0.8761, 0.3771], ["Si", 0.3731, 0.6238, 0.3761], ["Ge", 0.6297, 0.3677, 0.3745], ["Si", 0.8787, 0.1167, 0.3718], ["Ge", 0.6183, 0.8665, 0.3799], ["Si", 0.8869, 0.6263, 0.3721], ["Si", 0.0012, 0.2482, 0.3326], ["Ge", 0.2494, 0.0034, 0.333], ["Si", 0.0073, 0.7522, 0.3315], ["Ge", 0.2483, 0.5014, 0.3325], ["Si", 0.4999, 0.25, 0.3314], ["Ge", 0.7442, 0.9929, 0.3324], ["Si", 0.4976, 0.7473, 0.3337], ["Ge", 0.7518, 0.5017, 0.3323], ["Si", 0.1236, 0.1264, 0.2898], ["Si", 0.3764, 0.3736, 0.2898], ["Si", 0.1236, 0.6264, 0.2898], ["Si", 0.3764, 0.8736, 0.2898], ["Si", 0.6236, 0.1264, 0.2898], ["Si", 0.8764, 0.3736, 0.2898], ["Si", 0.6236, 0.6264, 0.2898], ["Si", 0.8764, 0.8736, 0.2898], ["Si", 0.9986, 0.0014, 0.2493], ["Si", 0.2514, 0.2486, 0.2493], ["Si", 0.9986, 0.5014, 0.2493], ["Si", 0.2514, 0.7486, 0.2493], ["Si", 0.4986, 0.0014, 0.2493], ["Si", 0.7514, 0.2486, 0.2493], ["Si", 0.4986, 0.5014, 0.2493], ["Si", 0.7514, 0.7486, 0.2493], ["Ge", 0.1236, 0.3736, 0.2079], ["Si", 0.3764, 0.1264, 0.2079], ["Ge", 0.1236, 0.8736, 0.2079], ["Si", 0.3764, 0.6264, 0.2079], ["Ge", 0.6236, 0.3736, 0.2079], ["Si", 0.8764, 0.1264, 0.2079], ["Ge", 0.6236, 0.8736, 0.2079], ["Si", 0.8764, 0.6264, 0.2079], ["Si", 0.9986, 0.2486, 0.1656], ["Ge", 0.2514, 0.0014, 0.1656], ["Si", 0.9986, 0.7486, 0.1656], ["Ge", 0.2514, 0.5014, 0.1656], ["Si", 0.4986, 0.2486, 0.1656], ["Ge", 0.7514, 0.0014, 0.1656], ["Si", 0.4986, 0.7486, 0.1656], ["Ge", 0.7514, 0.5014, 0.1656], ["Si", 0.1236, 0.1264, 0.1242], ["Si", 0.3764, 0.3736, 0.1242], ["Si", 0.1236, 0.6264, 0.1242], ["Si", 0.3764, 0.8736, 0.1242], ["Si", 0.6236, 0.1264, 0.1242], ["Si", 0.8764, 0.3736, 0.1242], ["Si", 0.6236, 0.6264, 0.1242], ["Si", 0.8764, 0.8736, 0.1242], ["Si", 0.9981, 0.0003, 0.0848], ["Si", 0.2546, 0.2429, 0.0825], ["Si", 0.9993, 0.4973, 0.0831], ["Si", 0.259, 0.743, 0.0839], ["Si", 0.4965, 0.9986, 0.0828], ["Si", 0.7557, 0.2485, 0.0843], ["Si", 0.5013, 0.4993, 0.0828], ["Si", 0.7526, 0.7503, 0.0852], ["Ge", 0.1157, 0.3553, 0.042], ["Si", 0.3732, 0.1158, 0.0384], ["Ge", 0.1192, 0.8616, 0.0477], ["Si", 0.3888, 0.6278, 0.0395], ["Ge", 0.6225, 0.3652, 0.0427], ["Si", 0.8926, 0.139, 0.0444], ["Ge", 0.6333, 0.8768, 0.0439], ["Si", 0.8769, 0.6323, 0.044], ["Si", 0.0393, 0.2121, 0.9893], ["Ge", 0.2186, 0.989, 0.0001], ["Si", 0.0273, 0.7225, 0.0034], ["Ge", 0.2401, 0.5027, 0.0029], ["Si", 0.5232, 0.2194, 0.0014], ["Ge", 0.7495, 0.0274, 0.0052], ["Si", 0.5316, 0.7418, 0.0005], ["Ge", 0.7417, 0.5154, 0.0037], ["O", 0.5713, 0.7705, 0.4736], ["O", 0.662, 0.6784, 0.6874], ["Si", 0.3908, 0.4558, 0.7924], ["Si", 0.6123, 0.8153, 0.7005], ["O", 0.6357, 0.5116, 0.7414], ["O", 0.6618, 0.9149, 0.6663], ["O", 0.9776, 0.2718, 0.4991], ["O", 0.0111, 0.6932, 0.5189], ["Si", 0.6411, 0.6407, 0.4764], ["O", 0.2407, 0.4855, 0.9457], ["O", 0.1063, 0.0864, 0.6719], ["O", 0.991, 0.2698, 0.636], ["O", 0.7912, 0.1983, 0.7677], ["O", 0.658, 0.877, 0.7426], ["O", 0.6086, 0.4774, 0.6015], ["O", 0.8935, 0.9441, 0.6469], ["O", 0.7316, 0.8049, 0.91], ["O", 0.7725, 0.3893, 0.5083], ["O", 0.3783, 0.5491, 0.7537], ["O", 0.4228, 0.8851, 0.5222], ["Hf", 0.6294, 0.2998, 0.6332], ["O", 0.3217, 0.5168, 0.8302], ["Hf", 0.3264, 0.735, 0.7347], ["O", 0.926, 0.7899, 0.5869], ["Hf", 0.6519, 0.3932, 0.866], ["O", 0.7952, 0.0618, 0.7102], ["O", 0.5381, 0.1487, 0.6559], ["O", 0.8748, 0.3848, 0.4333], ["O", 0.2607, 0.9138, 0.8715], ["O", 0.6554, 0.6068, 0.523], ["O", 0.2501, 0.3283, 0.892], ["O", 0.4989, 0.9665, 0.8637], ["Si", 0.3242, 0.5685, 0.5366], ["Si", 0.6154, 0.5376, 0.6941], ["O", 0.3508, 0.7919, 0.7919], ["O", 0.8323, 0.4781, 0.9615], ["O", 0.5701, 0.2129, 0.7498], ["O", 0.4374, 0.129, 0.538], ["O", 0.1776, 0.2034, 0.5592], ["O", 0.9186, 0.2512, 0.9633], ["O", 0.1269, 0.6162, 0.0049], ["O", 0.3578, 0.8235, 0.4471], ["O", 0.9497, 0.1207, 0.5824], ["O", 0.9149, 0.2838, 0.7093], ["Si", 0.3896, 0.0228, 0.5068], ["Hf", 0.3483, 0.2494, 0.5684], ["O", 0.222, 0.244, 0.4605], ["O", 0.678, 0.4113, 0.676], ["Hf", 0.3904, 0.1752, 0.7518], ["O", 0.1058, 0.9345, 0.6067], ["O", 0.3719, 0.4305, 0.5508], ["Hf", 0.4268, 0.5081, 0.6129], ["O", 0.389, 0.283, 0.6949], ["O", 0.0381, 0.7622, 0.6585], ["Si", 0.8837, 0.3659, 0.9337], ["Si", 0.811, 0.9292, 0.9159], ["O", 0.081, 0.0703, 0.9881], ["Hf", 0.393, 0.9146, 0.9148], ["O", 0.1537, 0.2662, 0.9611], ["O", 0.6201, 0.1157, 0.414], ["Si", 0.8556, 0.315, 0.4774], ["O", 0.9839, 0.4867, 0.668], ["Hf", 0.6141, 0.6788, 0.9165], ["O", 0.9465, 0.9137, 0.8965], ["O", 0.4756, 0.4322, 0.8942], ["O", 0.3859, 0.3843, 0.4305], ["O", 0.3551, 0.6366, 0.579], ["Hf", 0.6589, 0.0472, 0.7647], ["Si", 0.8903, 0.1594, 0.734], ["O", 0.7565, 0.3902, 0.8187], ["Si", 0.9927, 0.8564, 0.6245], ["O", 0.1828, 0.6776, 0.8935], ["O", 0.0993, 0.6244, 0.5917], ["Hf", 0.7358, 0.4834, 0.5561], ["O", 0.8786, 0.8734, 0.4299], ["O", 0.6281, 0.1248, 0.9868], ["Si", 0.3945, 0.1626, 0.6644], ["Hf", 0.1159, 0.1085, 0.6128], ["O", 0.7694, 0.1414, 0.6385], ["Hf", 0.3505, 0.9471, 0.8162], ["O", 0.5614, 0.2025, 0.8722], ["O", 0.767, 0.6722, 0.4533], ["O", 0.1455, 0.3464, 0.7008], ["O", 0.4649, 0.8001, 0.7041], ["O", 0.7779, 0.3129, 0.5934], ["O", 0.4439, 0.6996, 0.8938], ["Hf", 0.1064, 0.8305, 0.9111], ["O", 0.2207, 0.6161, 0.7016], ["O", 0.6264, 0.6325, 0.9789], ["Si", 0.875, 0.2121, 0.609], ["O", 0.3415, 0.0722, 0.7018], ["O", 0.69, 0.0455, 0.8223], ["Hf", 0.3249, 0.5627, 0.8867], ["O", 0.0141, 0.7691, 0.9581], ["O", 0.2553, 0.0652, 0.7788], ["O", 0.4546, 0.3205, 0.6136], ["O", 0.7172, 0.0334, 0.8986], ["O", 0.474, 0.5295, 0.6757], ["O", 0.4626, 0.2976, 0.9652], ["Si", 0.7752, 0.0083, 0.6639], ["Hf", 0.6731, 0.3591, 0.7693], ["Si", 0.099, 0.62, 0.4883], ["O", 0.0047, 0.0841, 0.7495], ["O", 0.7717, 0.2052, 0.4604], ["O", 0.8822, 0.5618, 0.572], ["O", 0.821, 0.9573, 0.9639], ["O", 0.5252, 0.4055, 0.8071], ["O", 0.3917, 0.6483, 0.5024], ["Hf", 0.1109, 0.6011, 0.6503], ["O", 0.2657, 0.4756, 0.6421], ["Hf", 0.4163, 0.2591, 0.9096], ["O", 0.1654, 0.7066, 0.4562], ["Si", 0.4321, 0.7827, 0.4875], ["O", 0.4609, 0.0394, 0.4642], ["Hf", 0.1582, 0.0224, 0.7236], ["Si", 0.9818, 0.6676, 0.5662], ["Si", 0.6185, 0.0624, 0.8639], ["O", 0.1929, 0.8521, 0.7285], ["O", 0.305, 0.1518, 0.6246], ["O", 0.5656, 0.5357, 0.4525], ["O", 0.2361, 0.9028, 0.9516], ["Si", 0.1564, 0.3705, 0.9272], ["O", 0.0182, 0.4082, 0.9151], ["O", 0.4803, 0.0344, 0.7826], ["O", 0.7803, 0.3277, 0.9027], ["Si", 0.0135, 0.3475, 0.6793], ["O", 0.3249, 0.337, 0.771], ["O", 0.1916, 0.5452, 0.5174], ["O", 0.0256, 0.5253, 0.4611], ["Hf", 0.1144, 0.1522, 0.4955], ["O", 0.2451, 0.0288, 0.5049], ["O", 0.0276, 0.0443, 0.4576], ["O", 0.493, 0.8153, 0.9594], ["O", 0.3977, 0.0847, 0.9274], ["Hf", 0.3017, 0.4457, 0.7029], ["O", 0.6866, 0.5594, 0.8835]]}, "structure_after_r2scan": {"lattice_angstrom": [[10.99, 0.0, 0.0], [0.0, 10.99, 0.0], [0.0, 0.0, 33.183]], "sites_fractional": [["Si", 0.9734, 0.9829, 0.4144], ["Si", 0.2755, 0.2864, 0.4148], ["Si", 0.9701, 0.4877, 0.4152], ["Si", 0.2504, 0.7559, 0.4158], ["Si", 0.5022, 0.0304, 0.4147], ["Si", 0.7286, 0.2136, 0.4107], ["Si", 0.4846, 0.4825, 0.4114], ["Si", 0.7838, 0.7677, 0.4118], ["Ge", 0.1188, 0.3786, 0.3761], ["Si", 0.3685, 0.1359, 0.3729], ["Ge", 0.1238, 0.8788, 0.375], ["Si", 0.3713, 0.626, 0.3742], ["Ge", 0.6262, 0.3701, 0.3734], ["Si", 0.8762, 0.1212, 0.371], ["Ge", 0.6135, 0.8679, 0.3792], ["Si", 0.8828, 0.63, 0.3703], ["Si", 0.0004, 0.2491, 0.3318], ["Ge", 0.2496, 0.0037, 0.3314], ["Si", 0.0063, 0.7522, 0.3302], ["Ge", 0.2472, 0.501, 0.3315], ["Si", 0.4992, 0.2498, 0.3304], ["Ge", 0.7437, 0.9937, 0.332], ["Si", 0.4974, 0.7477, 0.3324], ["Ge", 0.751, 0.5013, 0.3312], ["Si", 0.1236, 0.1264, 0.2898], ["Si", 0.3764, 0.3736, 0.2898], ["Si", 0.1236, 0.6264, 0.2898], ["Si", 0.3764, 0.8736, 0.2898], ["Si", 0.6236, 0.1264, 0.2898], ["Si", 0.8764, 0.3736, 0.2898], ["Si", 0.6236, 0.6264, 0.2898], ["Si", 0.8764, 0.8736, 0.2898], ["Si", 0.9986, 0.0014, 0.2493], ["Si", 0.2514, 0.2486, 0.2493], ["Si", 0.9986, 0.5014, 0.2493], ["Si", 0.2514, 0.7486, 0.2493], ["Si", 0.4986, 0.0014, 0.2493], ["Si", 0.7514, 0.2486, 0.2493], ["Si", 0.4986, 0.5014, 0.2493], ["Si", 0.7514, 0.7486, 0.2493], ["Ge", 0.1236, 0.3736, 0.2079], ["Si", 0.3764, 0.1264, 0.2079], ["Ge", 0.1236, 0.8736, 0.2079], ["Si", 0.3764, 0.6264, 0.2079], ["Ge", 0.6236, 0.3736, 0.2079], ["Si", 0.8764, 0.1264, 0.2079], ["Ge", 0.6236, 0.8736, 0.2079], ["Si", 0.8764, 0.6264, 0.2079], ["Si", 0.9986, 0.2486, 0.1656], ["Ge", 0.2514, 0.0014, 0.1656], ["Si", 0.9986, 0.7486, 0.1656], ["Ge", 0.2514, 0.5014, 0.1656], ["Si", 0.4986, 0.2486, 0.1656], ["Ge", 0.7514, 0.0014, 0.1656], ["Si", 0.4986, 0.7486, 0.1656], ["Ge", 0.7514, 0.5014, 0.1656], ["Si", 0.1236, 0.1264, 0.1242], ["Si", 0.3764, 0.3736, 0.1242], ["Si", 0.1236, 0.6264, 0.1242], ["Si", 0.3764, 0.8736, 0.1242], ["Si", 0.6236, 0.1264, 0.1242], ["Si", 0.8764, 0.3736, 0.1242], ["Si", 0.6236, 0.6264, 0.1242], ["Si", 0.8764, 0.8736, 0.1242], ["Si", 0.9952, 0.0026, 0.0844], ["Si", 0.2513, 0.2471, 0.0822], ["Si", 0.9978, 0.4993, 0.0825], ["Si", 0.2556, 0.7461, 0.0835], ["Si", 0.4947, 0.0003, 0.0824], ["Si", 0.754, 0.2507, 0.0839], ["Si", 0.4994, 0.5019, 0.0823], ["Si", 0.75, 0.7534, 0.0848], ["Ge", 0.1161, 0.3619, 0.0402], ["Si", 0.3718, 0.1215, 0.0382], ["Ge", 0.1171, 0.8651, 0.0462], ["Si", 0.3857, 0.6327, 0.0386], ["Ge", 0.6218, 0.37, 0.0415], ["Si", 0.8893, 0.1409, 0.043], ["Ge", 0.6311, 0.8808, 0.0423], ["Si", 0.8753, 0.6365, 0.0433], ["Si", 0.0328, 0.2218, 0.9906], ["Ge", 0.2138, 0.999, 0.9997], ["Si", 0.0226, 0.7277, 0.0018], ["Ge", 0.236, 0.5126, 0.0017], ["Si", 0.5209, 0.225, 0.0004], ["Ge", 0.744, 0.0336, 0.0039], ["Si", 0.5257, 0.7482, 0.9996], ["Ge", 0.739, 0.5225, 0.0031], ["O", 0.5609, 0.7737, 0.4678], ["O", 0.6491, 0.7007, 0.6846], ["Si", 0.3704, 0.4798, 0.7897], ["Si", 0.597, 0.8376, 0.6966], ["O", 0.6231, 0.5336, 0.7391], ["O", 0.6507, 0.9338, 0.662], ["O", 0.9736, 0.2762, 0.4946], ["O", 0.0119, 0.7124, 0.5145], ["Si", 0.6329, 0.6457, 0.4725], ["O", 0.2421, 0.4882, 0.943], ["O", 0.1, 0.1085, 0.6697], ["O", 0.9817, 0.2875, 0.6329], ["O", 0.7749, 0.2203, 0.7639], ["O", 0.6378, 0.9019, 0.7386], ["O", 0.6, 0.4926, 0.598], ["O", 0.8823, 0.9625, 0.6429], ["O", 0.7207, 0.8182, 0.907], ["O", 0.7721, 0.4009, 0.5064], ["O", 0.3624, 0.5776, 0.7519], ["O", 0.4206, 0.8908, 0.5187], ["Hf", 0.6222, 0.3206, 0.6309], ["O", 0.3043, 0.5344, 0.8287], ["Hf", 0.313, 0.7601, 0.7309], ["O", 0.921, 0.8119, 0.5816], ["Hf", 0.6471, 0.4039, 0.8677], ["O", 0.7841, 0.0812, 0.7066], ["O", 0.5301, 0.1702, 0.6545], ["O", 0.8675, 0.3889, 0.4299], ["O", 0.2524, 0.9272, 0.8689], ["O", 0.6442, 0.6154, 0.5196], ["O", 0.2416, 0.331, 0.8896], ["O", 0.49, 0.979, 0.86], ["Si", 0.315, 0.5761, 0.533], ["Si", 0.6036, 0.5598, 0.6918], ["O", 0.341, 0.8216, 0.7871], ["O", 0.8259, 0.4917, 0.9591], ["O", 0.5557, 0.2348, 0.7449], ["O", 0.4323, 0.1366, 0.5354], ["O", 0.1738, 0.2134, 0.5564], ["O", 0.9137, 0.2645, 0.9633], ["O", 0.1184, 0.6194, 0.9953], ["O", 0.3459, 0.831, 0.4445], ["O", 0.9419, 0.1383, 0.5793], ["O", 0.9005, 0.3034, 0.7051], ["Si", 0.3859, 0.0289, 0.5042], ["Hf", 0.3439, 0.2582, 0.5655], ["O", 0.2184, 0.2443, 0.4577], ["O", 0.6688, 0.4361, 0.6729], ["Hf", 0.3755, 0.2012, 0.75], ["O", 0.0974, 0.9543, 0.6042], ["O", 0.3625, 0.439, 0.5475], ["Hf", 0.417, 0.5223, 0.6101], ["O", 0.3752, 0.3073, 0.691], ["O", 0.0258, 0.7786, 0.654], ["Si", 0.8813, 0.3774, 0.9335], ["Si", 0.8025, 0.9411, 0.9133], ["O", 0.0782, 0.0789, 0.9867], ["Hf", 0.3839, 0.9222, 0.913], ["O", 0.1469, 0.2715, 0.9591], ["O", 0.621, 0.1144, 0.4115], ["Si", 0.8497, 0.3226, 0.4748], ["O", 0.9697, 0.5056, 0.6625], ["Hf", 0.6068, 0.6911, 0.9159], ["O", 0.9375, 0.9237, 0.8935], ["O", 0.4676, 0.4417, 0.8918], ["O", 0.3808, 0.3861, 0.4277], ["O", 0.3459, 0.6467, 0.5749], ["Hf", 0.6425, 0.0705, 0.7622], ["Si", 0.8753, 0.181, 0.7309], ["O", 0.7366, 0.405, 0.8173], ["Si", 0.9828, 0.8754, 0.6207], ["O", 0.177, 0.6921, 0.8932], ["O", 0.0915, 0.6435, 0.5879], ["Hf", 0.7303, 0.4981, 0.553], ["O", 0.8742, 0.877, 0.427], ["O", 0.6236, 0.1304, 0.984], ["Si", 0.386, 0.1846, 0.6624], ["Hf", 0.1078, 0.1278, 0.6104], ["O", 0.7597, 0.1592, 0.6349], ["Hf", 0.339, 0.9702, 0.8153], ["O", 0.5526, 0.2148, 0.8699], ["O", 0.7604, 0.6767, 0.4505], ["O", 0.1311, 0.3709, 0.6976], ["O", 0.4495, 0.8216, 0.6983], ["O", 0.7706, 0.3311, 0.5905], ["O", 0.4372, 0.71, 0.8916], ["Hf", 0.096, 0.8435, 0.9109], ["O", 0.21, 0.6392, 0.6973], ["O", 0.6211, 0.6408, 0.9774], ["Si", 0.8662, 0.229, 0.6059], ["O", 0.3323, 0.0965, 0.7003], ["O", 0.6787, 0.064, 0.8189], ["Hf", 0.3161, 0.5753, 0.8864], ["O", 0.0036, 0.7851, 0.9575], ["O", 0.2427, 0.0901, 0.7766], ["O", 0.4475, 0.3357, 0.6107], ["O", 0.7108, 0.0453, 0.8948], ["O", 0.4631, 0.5496, 0.6731], ["O", 0.4609, 0.3038, 0.9638], ["Si", 0.7645, 0.0269, 0.6607], ["Hf", 0.6536, 0.3806, 0.7677], ["Si", 0.0908, 0.6265, 0.4847], ["O", 0.9902, 0.1067, 0.7462], ["O", 0.7619, 0.2143, 0.4588], ["O", 0.8748, 0.5844, 0.5659], ["O", 0.8142, 0.9708, 0.9607], ["O", 0.5022, 0.4209, 0.8017], ["O", 0.3827, 0.6541, 0.4984], ["Hf", 0.1006, 0.6182, 0.6464], ["O", 0.2554, 0.4943, 0.6392], ["Hf", 0.4082, 0.2693, 0.909], ["O", 0.1585, 0.6995, 0.4494], ["Si", 0.4242, 0.7886, 0.4838], ["O", 0.4566, 0.0459, 0.4614], ["Hf", 0.1464, 0.0457, 0.722], ["Si", 0.9765, 0.6888, 0.5615], ["Si", 0.609, 0.0751, 0.8615], ["O", 0.1786, 0.8752, 0.7233], ["O", 0.2984, 0.168, 0.6223], ["O", 0.5604, 0.5373, 0.4496], ["O", 0.2299, 0.9154, 0.9493], ["Si", 0.1514, 0.3752, 0.9256], ["O", 0.0144, 0.4183, 0.9138], ["O", 0.4664, 0.0648, 0.7818], ["O", 0.7788, 0.3389, 0.9015], ["Si", 0.0001, 0.3683, 0.6759], ["O", 0.3029, 0.3666, 0.7648], ["O", 0.1822, 0.5521, 0.5142], ["O", 0.0084, 0.5317, 0.4606], ["Hf", 0.1093, 0.1552, 0.4926], ["O", 0.2412, 0.0334, 0.5029], ["O", 0.0257, 0.0463, 0.4547], ["O", 0.485, 0.8209, 0.9581], ["O", 0.3945, 0.0928, 0.9237], ["Hf", 0.2887, 0.4684, 0.7016], ["O", 0.6794, 0.5712, 0.8829]]}, "definitions": "The barrier for holes is the channel's valence edge less the insulator's, and that for electrons is the insulator's conduction edge less the channel's. By our own rule, the glass's valence edge passes over one filled level for every 20 anions, which in oxides usually puts it 0.2 to 0.7 eV under the highest, and with nitrogen can put it further. Its conduction edge passes over up to as many empty levels that are spread over fewer than ten atoms.", "run_times": ["r²SCAN and HSE06 on the channel's crystal in our DFT code (8 atoms): 120 s on 16 vCPUs (Intel Xeon).", "melt, quench and vibrations of the glass with PET-MAD, 6 runs (108 atoms): 848 to 2,033 s each on 4 vCPUs (AMD EPYC, Intel Xeon).", "r²SCAN relaxation of the glass in our DFT code, 6 runs (108 atoms): 125 to 521 s each on 16 vCPUs (AMD EPYC, Intel Xeon).", "levels of the glass in our DFT code, once with HSE06 and twice with dielectric-dependent PBE0, 6 runs (108 atoms): 339 to 556 s each on 16 vCPUs (AMD EPYC).", "melt and quench of the insulator on the channel with PET-MAD, 10 runs (224 atoms): 1,033 to 1,814 s each on 16 vCPUs (AMD EPYC).", "r²SCAN relaxation of the stack in our DFT code, 10 runs (224 atoms): 149 to 433 s each on 16 vCPUs (AMD EPYC, Intel Xeon)."]}